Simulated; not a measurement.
{"material": "amorphous Ga₅₀Ge₃₀W₂₀ oxide", "nominal_atomic_percent": {"Ga": 16.95, "Ge": 10.17, "O": 66.1, "W": 6.78}, "how_its_cells_were_made": "The learned potential PET-MAD-S 1.6 cooled 6 melts of about 100 atoms (starting temperature 3300 to 3900 K) at 73 to 86 K/ps, with its pressure corrected to DFT's, to 45% of their starting temperature, and then to 300 K in a few ps. VASP, in r²SCAN+rVV10 without spin, then relaxed each glass's atoms and volume at 0 K. Springs kept the hot anions from pairing. So fast a quench leaves more disorder than a real glass has, and the composition may really crystallise or unmix.", "cell": "Number 5 of 6. One cell's values scatter about the glass's.", "atoms_in_the_cell": {"Ga": 16, "Ge": 10, "O": 65, "W": 7}, "structure": {"method": "A learned potential's quench, last relaxed in r²SCAN+rVV10 by our DFT code.", "cubic_cell_side_angstrom": 11.501, "positions_angstrom": {"Ga": [[2.16, 7.67, 1.75], [1.51, 10.36, 2.47], [6.74, 11.3, 8.23], [8.07, 9.8, 3.22], [8.74, 7.02, 4.24], [9.52, 0.61, 2.33], [0.05, 11.02, 5.64], [6.8, 5.27, 11.26], [4.07, 0.56, 1.69], [6.15, 0.59, 3.66], [3.96, 4.11, 6.27], [5.19, 3.08, 1.3], [0.8, 1.51, 3.12], [2.08, 7.83, 10.38], [6.47, 8.63, 6.02], [3.13, 2.09, 10.41]], "Ge": [[0.61, 0.57, 0.16], [4.52, 9.16, 3.47], [6.39, 8.01, 1.24], [10.38, 8.67, 1.82], [9.5, 3.78, 7.44], [7.03, 5.3, 5.96], [1.4, 4.88, 0.23], [10.52, 7.94, 10.28], [6.41, 2.13, 6.16], [9.56, 1.82, 5.24]], "O": [[6.47, 6.83, 6.53], [1.23, 6.63, 0.35], [5.79, 3.87, 5.85], [5.04, 10.76, 2.9], [5.75, 8.46, 11.13], [5.15, 7.84, 2.49], [6.6, 3.66, 0.48], [5.3, 5.67, 10.18], [3.07, 4.84, 4.91], [4.15, 5.26, 7.64], [7.91, 0.13, 3.4], [5.49, 0.97, 5.28], [1.48, 1.92, 11.1], [7.79, 8.62, 4.58], [9.76, 6.94, 5.83], [9.98, 0.35, 6.04], [2.98, 0.74, 9.04], [1.21, 4.12, 1.78], [3.98, 4.05, 2.37], [6.49, 1.58, 7.78], [9.57, 7.41, 2.69], [3.31, 9.04, 9.4], [0.59, 11.25, 3.91], [10.2, 1.81, 3.62], [8.66, 0.84, 0.65], [2.82, 9.11, 3.01], [1.59, 2.94, 3.91], [9.47, 3.12, 11.28], [7.89, 2.29, 5.23], [1.04, 10.48, 0.6], [7.8, 5.48, 4.42], [7.17, 6.51, 0.99], [2.29, 6.23, 2.88], [4.91, 9.0, 5.13], [9.82, 10.19, 2.59], [8.1, 0.42, 9.48], [9.47, 2.8, 8.95], [2.5, 6.3, 9.42], [7.37, 9.36, 1.63], [1.0, 2.52, 8.05], [10.74, 0.54, 10.41], [7.03, 9.93, 7.14], [0.56, 8.62, 2.28], [11.23, 1.17, 1.58], [0.2, 4.27, 10.62], [11.23, 9.34, 6.3], [10.33, 5.05, 8.34], [3.97, 10.77, 0.33], [2.98, 4.4, 11.13], [3.42, 2.39, 6.49], [9.91, 8.85, 0.14], [8.16, 5.05, 10.07], [10.22, 6.3, 10.81], [0.64, 6.9, 7.27], [4.25, 1.86, 0.29], [2.36, 0.59, 2.35], [3.68, 3.25, 9.09], [1.5, 0.15, 6.6], [5.37, 1.71, 2.48], [7.91, 4.41, 7.2], [5.52, 10.7, 9.53], [9.74, 8.04, 8.66], [3.16, 8.26, 0.3], [10.34, 3.18, 6.07], [0.54, 8.51, 9.75]], "W": [[9.92, 4.59, 10.12], [2.25, 1.47, 7.56], [4.5, 9.66, 10.56], [3.81, 5.08, 9.42], [10.73, 7.8, 7.08], [9.17, 1.39, 10.52], [2.48, 4.46, 3.22]]}}, "density": {"method": "The volume that VASP's r²SCAN+rVV10 gave after the learned potential's quench.", "known_error": "It was 4% from the measured density (root mean square) in 45 oxide glasses and dense films.", "g_per_cm3": 4.55}, "thermal_conductivity": {"method": "Calculated by the harmonic theory of Allen and Feldman, in r²SCAN+rVV10 without spin, by our plane-wave PAW DFT code. That relaxed the cell's atoms again at its volume, to 0.003 eV/Å, and found its force constants by perturbation theory, at 500 eV and Γ. They were interpolated to 4×4×4 wavevectors, with the long-ranged forces of the Born charges. A mode's diffusivity sums its couplings to the others by the heat flux, and we gave that sum's delta function a Gaussian's standard deviation of 1.1 meV, which is four spacings of the lower half of the modes. The modes have Bose–Einstein statistics, and the structure is frozen at every temperature. Anharmonicity, the long free paths of sound waves, any electrons' heat and a film's interfaces are left out.", "known_error": "It usually reads low, and it failed its check on films. For about 55 bulk oxide glasses at room temperature, it gave a median 0.8 of the measured value, and 0.65 to 1.1 for eight in ten. About a quarter of those were measured as diffusivities, which we multiplied by our own heat capacities. For 19 oxide and nitride films the median was 0.8 too, but that range was 0.5 to 1.6, and it predicted the changes between one laboratory's films no better than assuming none. In–Zn and In–Ga–Zn oxides read 0.45 to 0.75, and no oxide of Hf or Zr could be checked. Other temperatures are nearly unchecked, and the cold values can be much lower still, as Si₃N₄'s was at 100 K.", "cautions": ["Some of these results are doubtful; see the notes after them."], "at_300_k_w_per_m_k": 0.516, "along_x_y_and_z_at_300_k_w_per_m_k": [0.493, 0.549, 0.507], "by_temperature_w_per_m_k": {"100 K": 0.321, "150 K": 0.403, "200 K": 0.454, "250 K": 0.49, "300 K": 0.516, "400 K": 0.552, "500 K": 0.574, "600 K": 0.588}, "notes_on_the_results": {"cautions": ["In this cell, some interpolated modes away from Γ are imaginary, and are left out."]}}, "dielectric_response": {"method": "Perturbation theory in r²SCAN+rVV10 by our DFT code, on a shifted 2×2×2 mesh, with the ions' part from the harmonic modes at Γ. One soft mode can dominate that part in a cell.", "known_error": "These weren't themselves checked against measurements. In 356 oxide cells both constants were a median 2% above those of a method in VASP, whose static constant erred by about 25% against measured oxides. That one was 1.6 to 1.8 times too high for five of nine films with much La or Zr, and only 0.4 to 0.6 of the four highest measured constants, those of Nb₂O₅, SrTa₂O₆, LaLuO₃ and a bismuth borate.", "electronic_dielectric_constant": 3.0, "static_dielectric_constant": 8.09, "mean_born_charges_e": {"Ga": 3.09, "Ge": 3.35, "O": -1.79, "W": 4.82}}, "run_times": ["r²SCAN+rVV10 relaxation, perturbation theory with a field and Allen–Feldman sums in our DFT code (98 atoms): 641 s on 16 vCPUs (AMD EPYC)."]}